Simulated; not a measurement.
{"formula": "ZrPd5Au6", "space_group": "Immm", "property": "plasma frequency and Fermi velocity", "method": {"name": "r²SCAN", "program": "The DFT code and BoltzTraP2 26.3.1", "known_error": "In our tests on 28 metals, its plasma frequencies missed the measured ones by 13% in the median and were mostly too high, most of all in the magnets Fe and FeSn, at 1.7 and 2.6 times the measured."}, "notes": ["BoltzTraP2 interpolated the bands from 1272 irreducible k-points. The sums over the Fermi surface are at 300 K, without spin–orbit coupling. The plasma frequency is Drude's, unscreened. All electrons are taken to have one mean free path λ, which isn't calculated. Correlations that make electrons heavier are left out."], "structure": {"cell": {"a": 4.045, "b": 8.026, "c": 12.251}, "sites": [["Zr", "2a", 0, 0, 0], ["Pd", "2d", 0.5, 0, 0.5], ["Pd", "4i", 0, 0, 0.3313], ["Pd", "4j", 0.5, 0, 0.1582], ["Au", "4h", 0, 0.2405, 0.5], ["Au", "8l", 0, 0.2531, 0.1678]], "relaxed_in": "r²SCAN", "starting_structure": "a calculated one from the Alexandria database"}, "values": {"plasma_frequency_eV": 3.94, "rms_fermi_velocity_1e5_m_per_s": 4.97, "resistivity_times_mean_free_path_1e-16_ohm_m2": 16.8, "lowest_plasma_frequency_eV": 3.75, "highest_plasma_frequency_eV": 4.22, "resistivity_times_mean_free_path_along_best_axis_1e-16_ohm_m2": 14.7, "resistivity_times_mean_free_path_along_worst_axis_1e-16_ohm_m2": 18.1}, "ground_state": {"method": "r²SCAN", "program": "dft", "energy_above_hull_meV_per_atom": 44, "magnetic_order": "none"}, "notes_on_the_results": {"notes": ["The plasma frequency is 4.22 eV along a, 3.84 along b and 3.75 along c, with a root mean square of 3.94. On their own k-mesh, these sums have 0.40 states per eV and atom at the Fermi level.", "The resistivity times λ is 14.7 × 10⁻¹⁶ Ω m² along a, 18.1 along b and 18.1 along c, with a harmonic mean of 16.8."]}, "run_times": {"this_property": ["r²SCAN single point with band energies, 8 runs (12 atoms, 288 k-points): from 11 s (bands at 76 k-points) to 97 s (bands at 320 k-points) on 16 vCPUs (Intel Xeon), summing to 5.2 min.", "BoltzTraP2, band interpolation and Boltzmann transport, 4 runs (12 atoms, 6 bands): from 5 s (76 irreducible k-points) to 15 s (1,272 irreducible k-points) on 4 vCPUs (AMD EPYC), summing to 31 s.", "Together these used 86 vCPU-minutes."]}}